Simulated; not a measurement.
{"formula": "CrSbS3", "space_group": "Pnma", "property": "effective masses", "method": {"name": "r²SCAN+rVV10 without spin–orbit coupling or phonons, as the bare bands' conductivity masses, averaged over each edge's carriers at 300 K", "program": "The DFT code and BoltzTraP2 26.3.1", "known_error": "We have no test on magnets, whose masses depend strongly on the functional."}, "notes": ["A carrier's mass is the harmonic mean over directions.", "The distance to the next band is the least at one k-point, among the states within 0.1 eV of the edge.", "A density-of-states mass is that of one band with both spins which would hold as many carriers.", "Spin–orbit coupling on its heavy atoms can change the masses markedly.", "The moments are held in their order, which a real crystal may have lost at 300 K. Another order, even of nearly the same energy, can halve or double a heavy mass.", "Coordinates of k are in the reciprocal axes of the conventional cell.", "The remaining notes are on the crystal's structure and ground state.", "Without a U, the gap in r²SCAN+rVV10 of a compound with moments on an open d shell can be several times too narrow.", "r²SCAN+rVV10 can choose the wrong magnetic order, or give one to a crystal that really has none."], "caution": "Some of these results are doubtful; see the notes after them.", "values": {"electron_mass_mₑ": 1.1, "electron_masses_by_direction_mₑ": {"along a": 0.65, "along b": 1.1, "along c": 4.2}, "electron_density_of_states_mass_mₑ": 1.7, "effective_density_of_conduction_states_at_300_K_per_cm3": 5.6e+19, "conduction_bottom_at": "zone-boundary point k = (0, 0.5, 0.5)", "distance_to_the_next_conduction_band_of_its_spin_eV": 0.0, "distance_to_the_conduction_bottom_of_the_other_spin_eV": 0.05, "hole_mass_mₑ": 0.83, "hole_masses_by_direction_mₑ": {"along a": 0.57, "along b": 0.81, "along c": 1.6}, "hole_density_of_states_mass_mₑ": 0.57, "effective_density_of_valence_states_at_300_K_per_cm3": 1.1e+19, "valence_top_at": "Γ", "distance_to_the_next_valence_band_of_its_spin_eV": 0.1, "distance_to_the_valence_top_of_the_other_spin_eV": 0.42}, "structure": {"cell": {"a": 8.773, "b": 3.632, "c": 12.758}, "sites": [["Cr", "4c", 0.157, 0.25, 0.0451], ["Sb", "4c", 0.0262, 0.25, 0.6623], ["S", "4c", 0.1719, 0.25, 0.4884], ["S", "4c", 0.2881, 0.25, 0.2122], ["S", "4c", 0.4996, 0.25, 0.606]], "relaxed_in": "r²SCAN+rVV10", "starting_structure": "a calculated one from the Materials Project"}, "ground_state": {"method": "r²SCAN+rVV10", "program": "dft", "energy_above_hull_meV_per_atom": 0, "magnetic_order": "ferromagnetic"}, "notes_on_the_results": {"notes": ["Two bands of one spin meet at the conduction bottom."]}, "run_times": {"this_property": ["r²SCAN+rVV10 single point with band energies, 7 runs (20 atoms, 112 k-points, spin-polarised): from 37 s (bands at 1 k-point) to 2.7 min (bands at 320 k-points) on 16 vCPUs, summing to 9.3 min.", "BoltzTraP2, band interpolation and Boltzmann transport (20 atoms, 13 bands, 497 irreducible k-points): 15 s on 4 vCPUs (Intel Xeon).", "Together these used 2.5 vCPU-hours."]}}